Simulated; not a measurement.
{"formula": "LaAg2In2", "space_group": "I4/mmm", "property": "orbital make-up of the electronic states", "method": {"name": "r²SCAN, with Löwdin's projections of the states", "program": "our DFT code", "known_error": "In our tests on 61 crystals, our DFT code and VASP agreed within 0.05 eV on a centre and 1 point on a share nine times in ten, but another choice of orbitals often changes a share by 10 to 60% of itself, and typically moves a centre by 0.1 eV, or by 0.3 for an early metal's d and 0.7 for a metal's p."}, "notes": ["Our DFT code projects the states on free atoms' orbitals, made orthogonal by Löwdin's method, and our own script averages over energy, so counts and shares are approximate.", "A shell's centre is the mean energy of the middle 80% of its filled states, over all its element's atoms, and its marks are the means around their 10% and 90% points. Its count includes its share of the bonds, so a formally empty shell has one too.", "Energies are from the Fermi level, and states are counted down to −12 eV, or −17 for La 5d, In 5s and In 5p. A shell may have gaps between its marks, so its centre is a mean and needn't be a level. Weight in a distant band can pull a mark far out, and the centre too.", "Densities of states are of both spins, and are converged to about 5%, except beside narrow peaks and in dips. Those at the Fermi level are averaged over about 0.1 eV, so beside a steep edge they take in its tail.", "The rest of the states lies in shells that aren't named, such as most elements' outer s, or in no orbital, as between the atoms. Most metals' empty p shells aren't projected on, so their neighbours' counts and shares take in part of that weight.", "The d shell of La is wide enough to take in part of the neighbours' states, so its weight in the filled states and at the Fermi level can be too high.", "The f shell of La is empty in the free atom, so its count is mixed in from other states, and its weight in the filled states and at the Fermi level depends much on the projection.", "These states are calculated without spin–orbit coupling, which would split In 5p."], "values": {"filled_shells": {"La 5d": {"electrons_per_atom": 2.0, "centre_eV": -1.84, "lower_mark_eV": -5.6, "upper_mark_eV": -0.2}, "La 4f": {"electrons_per_atom": 0.1, "centre_eV": -1.36, "lower_mark_eV": -5.0, "upper_mark_eV": -0.1}, "Ag 4d": {"electrons_per_atom": 9.7, "centre_eV": -5.11, "lower_mark_eV": -5.9, "upper_mark_eV": -4.2}, "In 5s": {"electrons_per_atom": 1.2, "centre_eV": -5.59, "lower_mark_eV": -8.2, "upper_mark_eV": -1.6}, "In 5p": {"electrons_per_atom": 2.3, "centre_eV": -2.66, "lower_mark_eV": -6.6, "upper_mark_eV": -0.4}}, "states_at_the_fermi_level_per_eV_per_atom": 0.53, "mean_states_per_eV_per_atom_in_ranges_from_the_fermi_level": {"−1.5 to 0 eV": 0.55, "−0.3 to 0 eV": 0.54, "0 to 0.3 eV": 0.53, "0 to 1.5 eV": 0.5}, "shares_at_the_fermi_level_percent": {"La 5d": 39, "In 5p": 38, "Ag 4d": 5, "La 4f": 4, "In 5s": 3, "the rest": 12}, "states_at_the_fermi_level_per_eV_per_atom_of_its_element": {"La 5d": 1.02, "La 4f": 0.11, "Ag 4d": 0.063, "In 5s": 0.044, "In 5p": 0.49}}, "structure": {"cell": {"a": 4.497, "c": 12.08}, "sites": [["La", "2a", 0, 0, 0], ["Ag", "4e", 0, 0, 0.3897], ["In", "4d", 0, 0.5, 0.25]], "relaxed_in": "r²SCAN", "starting_structure": "a calculated one from the Alexandria database"}, "ground_state": {"method": "r²SCAN", "program": "our DFT code", "energy_above_hull_meV_per_atom": 36, "magnetic_order": "none"}, "notes_on_the_results": {"notes": ["Within 1.5 eV of the Fermi level the density of states, per eV and atom and averaged over about 0.1 eV, is highest (2.66) at the upper end of that range. Within 1.5 eV of the Fermi level it is lowest (0.26) at +0.90 eV."]}, "run_times": {"this_property": ["Our DFT code, r²SCAN single point with density of states (5 atoms, 9×9×9 k-mesh, 16×16×16 k-mesh for the density of states): 12 s on 16 vCPUs (AMD EPYC)."]}}